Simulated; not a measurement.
{"subject": "Diffusion of one Fe adatom on Ag(110)", "series": ["Adatoms on Ag(110), in which the adatom changes", "Fe adatoms on metals' fcc (110) faces, in which the substrate's metal changes"], "substrate": "The cell has Ag₈₄ and one adatom, in 11.53 × 12.23 Å at 90°, and is 24.1 Å high. It was cut from the fcc crystal (a = 4.077 Å in r²SCAN+rVV10), with close-packed rows along x, and its lowest 36 atoms are held. The clean slab was relaxed in each semilocal method, also from one random shake, which found nothing lower by over 0.02 eV. No other reconstruction was tried, whatever the real face does.", "method": {"r²SCAN+rVV10": "Plane-wave PAW in the DFT code, with a cutoff of 510 eV (the middle of a smooth one), 3 × 3 k-points centred on Γ, Gaussian smearing of 0.15 eV extrapolated to zero, and a dipole correction. Spin is collinear, with a free moment. Each site and saddle is converged to 0.03 eV/Å on DFT's own forces, and each saddle's DFT curvature along its path is negative or nearly zero, unless a doubt says otherwise. Forces had an SCF tolerance of 1e-6 eV an atom, which is looser than the default. Each energy had the default, and the program's search for lower electronic states.", "PBEsol": "Converged in the same way at its own lattice constant (-0.6%), with a cutoff of 420 eV. Its points began at r²SCAN+rVV10's, and it had no search of its own for other sites or paths.", "RPBE": "Converged in the same way at its own lattice constant (+3.3%), with a cutoff of 420 eV. Its points began at r²SCAN+rVV10's, and it had no search of its own for other sites or paths.", "search": "The learned potential PET-OMat-S v1.0.0, corrected to this case's 23 r²SCAN+rVV10 points, proposed the structures. From 7 unlike places it found 1 site and traced 2 paths between sites, and 2 exchanges with one surface atom, of which DFT followed the lowest if it came within about 0.6 eV of the hops. Every energy here is DFT's, but which sites a saddle joins, and the stability of each point in other directions, rest on that corrected potential.", "left_out": "The energies have no zero-point or thermal part, and no spin–orbit coupling. The cell is neutral, and the surface has no defects but those named."}, "known_errors": ["Against 87 measured barriers on flat faces, mostly of metals, r²SCAN+rVV10's median error is 26% (0.08 eV), more often too high than too low, which misses our mark of 20%. Between cases that share an adatom or a substrate and differ by over 0.1 eV, it has the right order in 169 of 186 pairs, with a mean error of 47% of the mean difference. The measurements have errors too, and those of different laboratories sometimes differ severalfold. On the 67 that all three have, the median errors are 25% in r²SCAN+rVV10, 26% in PBEsol and 19% in RPBE.", "Against 26 measured adsorption energies of metal atoms, nearly all on metals, r²SCAN+rVV10's median error is 26% (0.53 eV; always guessing the measured median gives 15%), and it binds too strongly in 21. That misses our mark of 10%.", "A harder search from other starts, begun on another potential, was made for 24 random cases of this sort. It changed none of 31 barriers by over 0.03 eV, and 2 more had a value in only one of the searches. Rearranged structures are only met by chance, and it met one over 0.1 eV below the usual search's lowest in 1 of those cases. In one its lowest site was 1.6 eV (20%) higher.", "In 15 random cases on flat metals, two more layers with a finer k-mesh and more vacuum changed barriers by a mean of 0.01 eV (2% of their mean size) and at most 0.03 eV, and adsorption energies by a mean of 0.04 eV (1% or less of their mean size) and at most 0.14 eV. In 1 case the larger cell gave no barrier. In one more the two cells' lowest sites were unlike structures, 2.8 eV apart.", "In 11 random cases on flat metals, a wider cell changed barriers by a mean of 0.01 eV (3% of their mean size) and at most 0.07 eV, and adsorption energies by a mean of 0.04 eV (1% of their mean size) and at most 0.11 eV. In one more the two cells' lowest sites were unlike structures, 1.1 eV apart."], "meanings": "An adsorption energy is from the clean slab and the free atom, and is negative where the atom binds. A barrier for hopping is the highest saddle on the lowest route that was found from the adatom's lowest site to a copy of it, less that site's energy. A structure counts as rearranged, and not as a site, if an atom of the slab has left its place, or if the adatom lies over 2 Å below where it would touch the slab from above (by covalent radii). In an exchange the adatom takes a surface atom's place, and that atom becomes the adatom. Its barrier also counts from the lowest site.", "energies_eV": {"barrier for hopping, in the easiest direction": {"r²SCAN+rVV10": 0.36, "PBEsol": 0.367, "RPBE": 0.301}, "barrier for hopping, in any other direction": {"r²SCAN+rVV10": 1.343, "PBEsol": 1.487, "RPBE": 1.12}, "barrier for exchange with a surface atom": {"r²SCAN+rVV10": 0.337, "PBEsol": 0.345, "RPBE": 0.258}, "adsorption energy": {"r²SCAN+rVV10": -3.125, "PBEsol": -3.442, "RPBE": -2.395}}, "agreement_between_methods": ["The barrier for hopping spans 0.066 eV among these 3 methods, or 19% of their mean size.", "The adsorption energy spans 1.047 eV among these 3 methods, or 35% of their mean size.", "Of the easiest hop and exchange, exchange is lower in r²SCAN+rVV10, PBEsol and RPBE.", "They agree on the sign of each energy that more than one of them gives."], "rates_per_second": {"about": "At 25, 100, 250 and 400 °C, for crossing one copy of that saddle from the site that its barrier counts from, by transition-state theory with no tunnelling or recrossing. Every method takes r²SCAN+rVV10's prefactors, which treat the adatom alone, on a held slab, as a quantum harmonic oscillator. The prefactors haven't been checked against measurements, and an error of 0.1 eV in a barrier changes a rate 49-fold at 25 °C and 5.6-fold at 400 °C.", "hopping, in the easiest direction": {"prefactor": "2.7e12, 2.7e12, 2.7e12, 2.7e12 (from vibrations of 3.0, 4.6 and 5.2 THz at the site, and 4.7 and 5.7 THz across the saddle)", "r²SCAN+rVV10": "2.2e6, 3.7e7, 9.3e8, 5.5e9", "PBEsol": "1.7e6, 3.0e7, 7.9e8, 4.9e9", "RPBE": "2.2e7, 2.3e8, 3.4e9, 1.5e10", "fastest_over_slowest": "13, 7.8, 4.3, 3.1"}, "hopping, in any other direction": {"prefactor": "4.7e12, 4.7e12, 4.7e12, 4.6e12 (from vibrations of 3.0, 4.6 and 5.2 THz at the site, and 3.3 and 4.8 THz across the saddle)", "r²SCAN+rVV10": "9.4e-11, 3.4e-6, 5.4e-1, 4.1e2", "PBEsol": "3.5e-13, 3.9e-8, 2.2e-2, 3.4e1", "RPBE": "5.5e-7, 3.5e-3, 7.6e1, 1.9e4", "fastest_over_slowest": "1.6e6, 9.1e4, 3.4e3, 5.6e2"}, "exchange with a surface atom": {"prefactor": "2.7e12, 2.7e12, 2.7e12, 2.7e12 (assumed to be that for hopping in the easiest direction, so these rates may be tenfold off or more)", "r²SCAN+rVV10": "5.5e6, 7.7e7, 1.5e9, 8.2e9", "PBEsol": "4.0e6, 6.0e7, 1.3e9, 7.1e9", "RPBE": "1.2e8, 8.9e8, 8.9e9, 3.2e10", "fastest_over_slowest": "30, 15, 6.9, 4.5"}}, "routes_in_r²SCAN+rVV10": {"barrier for hopping, in the easiest direction": "The route runs along the close-packed rows. On the corrected potential the route has 1 move, of 2.9 Å, and advances by (-2.9, 0.0) Å.", "barrier for hopping, in any other direction": "The route runs across the close-packed rows. On the corrected potential the route has 1 move, of 4.1 Å, and advances by (0.0, 4.1) Å.", "barrier for exchange with a surface atom": "On the corrected potential the Ag atom that is pushed out ends 4.8 Å from where the adatom was, across the close-packed rows."}, "sites_and_saddles_in_r²SCAN+rVV10": {"lowest site": {"place": "a hollow of the trough", "nearest_neighbours_A": "1 Ag at 2.55, 4 Ag at 2.70", "height_over_the_clean_slab's_outermost_atom_A": 1.05, "most_displaced_atom_of_the_slab": "Ag, by 0.18 Å", "adatom's_Bader_charge_e": 0.39, "adatom's_Hirshfeld_moment_muB": 3.28, "cell's_moment_muB": 3.15, "change_in_the_work_function_eV": -0.08, "atoms_around_the_adatom_A": "Fe 0.00 0.00 0.00; Ag 0.00 0.00 -2.55; Ag -1.44 -2.04 -1.01; Ag 1.44 -2.05 -1.01; Ag -1.44 2.04 -1.01; Ag 1.44 2.05 -1.01; Ag 2.87 0.00 -2.36; Ag -2.88 0.00 -2.36"}, "saddle of the hop in the easiest direction": {"energy_over_the_lowest_site_eV": 0.36, "place": "a long bridge, in the trough", "nearest_neighbours_A": "2 Ag at 2.55, 2 Ag at 2.66", "height_over_the_clean_slab's_outermost_atom_A": 0.96, "most_displaced_atom_of_the_slab": "Ag, by 0.35 Å", "adatom's_Bader_charge_e": 0.39, "adatom's_Hirshfeld_moment_muB": 3.34, "cell's_moment_muB": 3.26, "change_in_the_work_function_eV": -0.09, "adatom's_rough_share_of_the_motion_along_the_path": 0.77, "atoms_around_the_adatom_A": "Fe 0.00 0.00 0.00; Ag 0.00 2.39 -0.89; Ag 0.00 -2.39 -0.89; Ag -1.43 0.00 -2.25; Ag 1.43 0.00 -2.25; Ag -2.84 2.05 -0.94; Ag -2.84 -2.05 -0.94; Ag 2.84 2.05 -0.94; Ag 2.84 -2.05 -0.94"}, "saddle of the hop in another direction": {"energy_over_the_lowest_site_eV": 1.343, "place": "a short bridge, on a row", "nearest_neighbours_A": "2 Ag at 2.56", "height_over_the_clean_slab's_outermost_atom_A": 2.07, "most_displaced_atom_of_the_slab": "Ag, by 0.06 Å", "adatom's_Bader_charge_e": 0.28, "adatom's_Hirshfeld_moment_muB": 3.71, "cell's_moment_muB": 3.92, "change_in_the_work_function_eV": -0.16, "adatom's_rough_share_of_the_motion_along_the_path": 0.97, "atoms_around_the_adatom_A": "Fe 0.00 0.00 0.00; Ag -1.50 0.00 -2.08; Ag 1.50 0.00 -2.08; Ag 0.00 -2.03 -3.39; Ag 0.00 2.04 -3.39; Ag 1.44 -4.06 -2.07; Ag -1.44 -4.06 -2.07; Ag 1.44 4.07 -2.07; Ag -1.44 4.07 -2.07; Ag 4.33 0.00 -2.07; Ag -4.34 0.00 -2.07"}, "saddle of the exchange": {"energy_over_the_lowest_site_eV": 0.337, "nearest_neighbours_A": "1 Ag at 2.56, 1 Ag at 2.58, 1 Ag at 2.66, 1 Ag at 2.78, 1 Ag at 2.86", "height_over_the_clean_slab's_outermost_atom_A": 0.81, "most_displaced_atom_of_the_slab": "Ag, by 0.95 Å, with its neighbours 1 Fe at 2.58, 1 Ag at 2.70, 1 Ag at 2.72, 1 Ag at 2.89, 1 Ag at 2.93, 1 Ag at 3.16 Å", "adatom's_Bader_charge_e": 0.4, "adatom's_Hirshfeld_moment_muB": 3.32, "cell's_moment_muB": 3.27, "change_in_the_work_function_eV": -0.05, "adatom's_rough_share_of_the_motion_along_the_path": 0.58, "atoms_around_the_adatom_A": "Fe 0.00 0.00 0.00; Ag 1.02 0.41 -2.31; Ag -0.51 -2.50 -0.37; Ag -0.46 2.50 -0.79; Ag -1.85 0.35 -2.05; Ag 2.25 -1.60 -0.76; Ag 2.38 2.36 -0.80; Ag -3.26 -1.71 -0.78; Ag -0.46 -1.68 -3.58; Ag -3.32 2.42 -0.80"}, "end of the exchange": {"nearest_neighbours_A": "1 Ag at 2.68, 1 Ag at 2.69, 1 Ag at 2.71, 1 Ag at 2.75, 2 Ag at 2.76, 1 Ag at 2.86, 1 Ag at 2.87", "height_over_the_clean_slab's_outermost_atom_A": -0.19, "most_displaced_atom_of_the_slab": "Ag, by 2.64 Å, with its neighbours 1 Fe at 2.69, 1 Ag at 2.70, 1 Ag at 2.79, 1 Ag at 2.80, 1 Ag at 2.89 Å", "place": "in the place of the atom that it pushed out", "adatom's_Bader_charge_e": 0.45, "adatom's_Hirshfeld_moment_muB": 3.2, "cell's_moment_muB": 3.22, "change_in_the_work_function_eV": -0.05, "atoms_around_the_adatom_A": "Fe 0.00 0.00 0.00; Ag 0.03 0.07 -2.68; Ag -1.26 -1.91 1.41; Ag 1.45 -2.00 -1.12; Ag -1.41 2.07 -1.12; Ag 1.44 2.07 -1.12; Ag -1.43 -1.99 -1.28; Ag -2.85 0.05 0.21; Ag 2.86 0.05 0.18; Ag -2.87 0.07 -2.65; Ag 2.90 0.04 -2.64; Ag 0.04 -4.07 0.21; Ag 0.02 4.13 0.18"}}, "clean_surface": {"work_function_eV": {"r²SCAN+rVV10": 4.19, "PBEsol": 4.29, "RPBE": 3.98}, "top_layer's_d_band_centre_from_the_Fermi_level_eV": {"r²SCAN+rVV10": {"Ag": -4.32}}}, "free_atom": {"moment_muB": {"r²SCAN+rVV10": 4.0, "PBEsol": 4.0, "RPBE": 4.0}}, "run_times": ["r²SCAN+rVV10 relaxation of a bulk metal in the DFT code (1 atoms): 8 s on 8 vCPUs (AMD EPYC).", "r²SCAN+rVV10 relaxation of a clean slab (84 atoms): 518 s on 16 vCPUs (AMD EPYC).", "search for sites and paths on the learned potential PET-OMat-S v1.0.0 (85 atoms): 61 s on 8 vCPUs (Intel Xeon).", "r²SCAN+rVV10 single points that steer the search in the DFT code, 6 runs (85 atoms): 19 to 46 s each on one H100.", "search for sites and paths on the learned potential PET-OMat-S v1.0.0, corrected to the DFT points so far, 3 runs (85 atoms): 129 to 336 s each on 8 vCPUs (AMD EPYC).", "r²SCAN+rVV10 points that settle a minimum, and its search for lower states, in the DFT code, 2 runs (85 atoms): 43 to 46 s each on one H100.", "r²SCAN+rVV10 points that settle a saddle, and its search for lower states, in the DFT code, 4 runs (85 atoms): 82 to 128 s each on one H100.", "r²SCAN+rVV10 single point of a clean slab, with the search for lower states, in the DFT code (84 atoms): 33 s on one H100.", "r²SCAN+rVV10 states of a free atom in the DFT code (1 atoms): 74 s on 8 vCPUs (AMD EPYC).", "r²SCAN+rVV10 single points for the adatom's vibrations in the DFT code, 3 runs (85 atoms): 65 to 100 s each on one H100.", "PBEsol relaxation of a bulk metal in the DFT code (1 atoms): 8 s on 8 vCPUs (AMD EPYC).", "PBEsol relaxation of a clean slab, 2 runs (84 atoms): 24 to 316 s each on 16 vCPUs (AMD EPYC).", "PBEsol single point of a clean slab, with the search for lower states, in the DFT code (84 atoms): 492 s on 16 vCPUs (AMD EPYC).", "PBEsol states of a free atom in the DFT code (1 atoms): 20 s on 8 vCPUs (AMD EPYC).", "PBEsol points that settle a minimum, and its search for lower states, in the DFT code (85 atoms): 31 s on one H100.", "PBEsol points that settle a saddle, and its search for lower states, in the DFT code, 4 runs (85 atoms): 60 to 74 s each on one H100.", "RPBE relaxation of a bulk metal in the DFT code (1 atoms): 8 s on 8 vCPUs (AMD EPYC).", "RPBE relaxation of a clean slab, 2 runs (84 atoms): 24 to 328 s each on 16 vCPUs (AMD EPYC).", "RPBE single point of a clean slab, with the search for lower states, in the DFT code (84 atoms): 362 s on 16 vCPUs (AMD EPYC).", "RPBE states of a free atom in the DFT code (1 atoms): 76 s on 8 vCPUs (AMD EPYC).", "RPBE points that settle a minimum, and its search for lower states, in the DFT code (85 atoms): 35 s on one H100.", "RPBE points that settle a saddle, and its search for lower states, in the DFT code, 4 runs (85 atoms): 44 to 148 s each on one H100."]}